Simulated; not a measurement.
{"formula": "BaTiOF4", "space_group": "Pbcm", "property": "core-level binding energy in X-ray photoemission", "of": {"line": "Ba 3d5/2"}, "method": {"name": "HSE06 without the valence electrons' spin–orbit coupling, with a core electron taken out of one atom in a supercell of 112 atoms, and the valence electrons relaxed (ΔSCF)", "program": "dft", "known_error": "In our tests without moments, this calculation in HSE06 put 15 measured lines of elements past Ti too low by 0.4 to 2.8 eV, and in our runs it put the 3d lines of Ba and Cs about 5 eV below estimates that add r²SCAN's shift to the metal's measured line, so only differences between one element's crystals should be set against measurements."}, "notes": ["The hole leaves the supercell charged. The DFT code adds 0.57 eV for its periodic images, with the electrons' permittivity of 2.7 to 3.4 that it gives in r²SCAN.", "Counted from the valence band's top, an energy tells as much of that top as of the atom's charge, and a spectrum that is counted from the Fermi level would lie higher.", "The energies are the calculation's own, with no measured line to set their scale. In the supercell, the DFT code's search for a lower state of the electrons was off. Satellites, vibrations and surfaces are left out.", "The remaining notes are on the crystal's structure and ground state.", "In a wide-gap oxide of Ti, V, Nb, Ta, Mo or W, the gap in r²SCAN is typically 0 to 15% below the measured edge of absorption, by our tests."], "structure": {"cell": {"a": 5.152, "b": 13.741, "c": 5.532}, "sites": [["Ba", "4d", 0.2415, 0.0932, 0.25], ["Ti", "4d", 0.186, 0.8232, 0.25], ["O", "4c", 0.9533, 0.25, 0], ["F", "4d", 0.1023, 0.4134, 0.25], ["F", "4d", 0.4905, 0.2647, 0.25], ["F", "8e", 0.3188, 0.5816, 0.5126]], "relaxed_in": "r²SCAN", "starting_structure": "a measured one from the Crystallography Open Database"}, "values": {"binding_energy_from_the_valence_band_top_eV": 772.9, "counted_from": "the valence band's top"}, "ground_state": {"method": "r²SCAN", "program": "dft", "energy_above_hull_meV_per_atom": 0, "magnetic_order": "none"}, "notes_on_the_results": {"notes": ["The same calculation in plain r²SCAN gives 776.60 eV. Part of that difference is the core's own, and alike in all of the element's crystals."]}, "run_times": {"this_property": ["HSE06 single point (28 atoms, 16 k-points): 28 s on 16 vCPUs (AMD EPYC).", "r²SCAN DFPT permittivity and Born charges with their ground state (28 atoms, 24 k-points, further k-points of its own for the field's response): 29 s on 16 vCPUs (AMD EPYC).", "pydefect, image-charge correction: 2 s on 4 vCPUs (AMD EPYC).", "HSE06 ΔSCF core-level binding energy from a ground state and a spin-polarised core-hole run (112 atoms, 4 k-points): 44 min on 32 vCPUs (Intel Xeon).", "r²SCAN single point (28 atoms, 16 k-points): 11 s on 4 vCPUs (AMD EPYC).", "r²SCAN ΔSCF core-level binding energy from a ground state and a spin-polarised core-hole run (112 atoms, 4 k-points): 2.9 min on 16 vCPUs (AMD EPYC).", "Together these used 25 vCPU-hours."]}}